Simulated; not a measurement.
{"title": "SiH₂Cl* → SiH₂* + Cl*, at the two atoms of one dimer (Si–SiH₂Cl and Si–Cl) on Si(001)-2×1, strained by −1.5% in its plane", "sort": "decomposition of an adsorbed fragment", "process": "epitaxy on Si from the vapour, or its doping, pretreatment or contamination", "equation": "SiH₂Cl* → SiH₂* + Cl*", "surface": "Si(001)-2×1, strained by −1.5% in its plane: rows of dimers, eight to a cell. It is clean but for the reacting site. The site is the two atoms of one dimer (Si and Si), of which the first bears SiH₂Cl and the second Cl. In the equation, * marks a group on the surface.", "series": [{"series": "decomposition of an adsorbed fragment, as the strain changes (reaction: SiH₂Cl* → SiH₂* + Cl*; crystal: Si; face: (001)-2×1; cover of the other sites: none; other atom's group: Cl; at the two atoms of one dimer (Si–SiH₂Cl and Si–Cl))", "what_changes": "the strain", "here": "strained by −1.5% in its plane"}, {"series": "decomposition of an adsorbed fragment, as the reaction changes (crystal: Si; face: (001)-2×1; cover of the other sites: none; other atom's group: Cl; strain: strained by −1.5% in its plane; at the two atoms of one dimer (Si–SiH₂Cl and Si–Cl))", "what_changes": "the reaction", "here": "SiH₂Cl* → SiH₂* + Cl*"}, {"series": "decomposition of an adsorbed fragment, as the crystal changes (reaction: SiH₂Cl* → SiH₂* + Cl*; face: (001)-2×1; cover of the other sites: none; site: the two atoms of one dimer; other atom's group: Cl; strain: strained by −1.5% in its plane)", "what_changes": "the crystal", "here": "Si, at the two atoms of one dimer (Si–SiH₂Cl and Si–Cl)"}], "method": {"slab": "The slab has 7 atomic layers, and was built, before its strain, at the bulk's r²SCAN+rVV10 lattice constants. Its lowest two layers are held, as is the underside's ending of H. The top's reconstruction and cover were chosen, and weren't tested against others. For this record DFT relaxed all but the 64 held atoms of the slab's 149 (Si₁₁₃H₃₄Cl₂), in a periodic cell of 15.14 by 15.14 Å at 90° (2.29 nm²) that is 25 Å high.", "dft": "Plane-wave PAW DFT in our DFT code, with a cutoff of 510 eV (around which the plane waves fade out), the single k-point (0.25, 0.25), Gaussian smearing of 0.02 eV and a dipole correction. Structures were converged on r²SCAN+rVV10's own forces, to 0.03 eV/Å unless a doubt says otherwise, by our optimiser, in which a learned potential only chooses the next point. Each energy is then a single point with a search for lower electronic states, magnetic ones included. The values in HSE06-D3(BJ), rev-vdW-DF2 and RPBE are such single points on r²SCAN+rVV10's structures, and not those methods' own minima or saddles. RPBE has no dispersion term, so can put a state that dispersion binds, as it does a large adsorbed molecule, far too high.", "search": "Paths were searched with the potential PET-MAD (PET-MAD-S 1.6, learned from r²SCAN without spin), with D3(BJ) added. From 13 choices of reacting atoms it relaxed 102 poses with the bonds half made, tried to climb from 16 of them to saddles, and drove the bonds from 10 other starts, and found 10 paths, repeats included. The choices were of these sorts: the group's Cl moves to a surface Si atom that is two bonds from its site, and its Si atom bonds to a surface Si atom that is bonded to its site; the group's Cl moves to a surface Si atom that is two bonds from its site, and its Si atom bonds to a surface Si atom that is two bonds from its site; the group's Cl moves to a surface Si atom that is two bonds from its site, and its Si atom bonds to a surface Si atom that is three or more bonds from its site; the group's Cl moves to a surface Si atom that is three or more bonds from its site, and its Si atom bonds to a surface Si atom that is bonded to its site; the group's Cl moves to a surface Si atom that is three or more bonds from its site, and its Si atom bonds to a surface Si atom that is two bonds from its site; the group's Cl moves to a surface Si atom that is three or more bonds from its site, and its Si atom bonds to a surface Si atom that is three or more bonds from its site. 3 of the lowest paths were then tried in DFT. The record gives one that runs downhill from the gas if there is one, and otherwise the lowest, preferring those without side reactions. Each saddle has a negative curvature in DFT, and was followed down on both sides. A lower path, or another reaction altogether, may exist.", "zero_point_terms": "They are harmonic, from the vibrations of 13 atoms at and around the reacting bonds, with all the others held. Each is for r²SCAN+rVV10's own states, and needn't suit a method whose value is between others.", "warnings": "The optimiser's points go through the program's interface for dynamics, which can warn of a trajectory's energy whenever the search jumps to an unrelated structure. A real change of electronic state at a given structure shows against its single point, and is then listed as a doubt."}, "known_errors": ["This sort of step missed our check against measurements. Against a barrier that we estimated from the measured lifetime of SiH₃ on Si(001) and an assumed prefactor, with zero-point terms added and the lowest of our mechanisms, r²SCAN+rVV10 was 0.34 eV too low (36% of its size). On the same structures the error was 0.34 eV (37%) in HSE06-D3(BJ), 0.53 eV (56%) in rev-vdW-DF2, 0.40 eV (43%) in RPBE.", "In 94 random steps of this kind, a second search with two to four times the tries found a path more than 0.1 eV lower, or one with no barrier, in 6, where barriers averaged 1.0 eV. Six slower ones hadn't ended, and neither search can find a mechanism that wasn't among its routes.", "On our structures, mostly of non-metals, VASP's single points repeated 133 of r²SCAN+rVV10's barriers to 0.008 eV on average (1% of their mean size), and 159 reaction energies to 0.012 eV (1%). A finer k-mesh moved such values by under 0.01 eV on average (under 1%), and by 0.17 eV at most.", "Energies are electronic ones, extrapolated to no smearing, with no zero-point, thermal or entropy terms and no spin–orbit coupling. They hold for this slab and coverage, and the slab's size wasn't varied for this case."], "doubts": ["Some of these results are doubtful; see the notes after them."], "reacting_bonds": {"site_and_mechanism": "the group's Cl moves to a surface Si atom that is three or more bonds from its site, and its Si atom bonds to a surface Si atom that is two bonds from its site", "bonds_to_form": ["Cl147–Si10", "Si146–Si15"], "bonds_to_break": ["Si146–Cl147"]}, "outcome": "One saddle was found on the path.", "values": [{"quantity": "barrier", "definition": "The energy of the saddle less that of the surface before the step.", "eV": {"r²SCAN+rVV10": 0.48, "HSE06-D3(BJ)": 0.45, "rev-vdW-DF2": 0.42, "RPBE": 0.65}, "agreement": "The slab's 3 methods with dispersion span 0.06 eV, or 12% of r²SCAN+rVV10's value.", "zero_point_term_to_add_eV": {"r²SCAN+rVV10": -0.01}}, {"quantity": "reverse barrier", "definition": "The energy of the saddle less that of the path's end.", "eV": {"r²SCAN+rVV10": 1.04, "HSE06-D3(BJ)": 0.91, "rev-vdW-DF2": 0.67, "RPBE": 0.85}, "agreement": "The slab's 3 methods with dispersion span 0.37 eV, or 36% of r²SCAN+rVV10's value.", "zero_point_term_to_add_eV": {"r²SCAN+rVV10": -0.02}}, {"quantity": "reaction energy", "definition": "The energy of the path's end less that of the surface before the step. It's negative where the step releases energy. The product is the minimum in which this path ends, relaxed again from a start with unpaired spins, and may not be the lowest.", "eV": {"r²SCAN+rVV10": -0.57, "HSE06-D3(BJ)": -0.47, "rev-vdW-DF2": -0.25, "RPBE": -0.19}, "agreement": "The slab's 3 methods with dispersion agree on the sign, and span 0.32 eV, or 56% of r²SCAN+rVV10's value. RPBE, without dispersion, has the same sign as r²SCAN+rVV10.", "zero_point_term_to_add_eV": {"r²SCAN+rVV10": 0.0}}, {"quantity": "reaction energy to the lowest product found", "definition": "The same equation's energy, to the lowest product of a separate search over sites and conformers, which was built by rule and relaxed by DFT. No path to that product was calculated. This case's series take this value. Its route or site, before it relaxed: the group's Si atom bridges to a Si atom of the next dimer along the row, and what it loses takes that dimer's other atom. In it Si15 is bonded to Si27, Si16, Si31 and Si146; Si16 is bonded to Cl147, Si28, Si32 and Si15; Si146 is bonded to H149, H148, Si11 and Si15; Cl147 is bonded to Si16.", "eV": {"r²SCAN+rVV10": -0.83, "HSE06-D3(BJ)": -0.78, "rev-vdW-DF2": -0.71, "RPBE": -0.68}, "agreement": "The slab's 3 methods with dispersion agree on the sign, and span 0.12 eV, or 14% of r²SCAN+rVV10's value. RPBE, without dispersion, has the same sign as r²SCAN+rVV10."}], "rate_constants": {"about": "log₁₀ of rates in s⁻¹ over one saddle at one site, by harmonic transition-state theory. Each takes its method's energies, and r²SCAN+rVV10's quantum vibrations of the atoms that the zero-point terms cover, with those under 50 cm⁻¹ raised to that. The spread is that of the methods with dispersion. It isn't the whole error, since tunnelling, other paths, anharmonic motion and the other atoms' entropy are left out. None is given where a barrier is too low for the theory, or from a molecule that the method binds by under 3kT. They haven't been checked against measurements, and aren't rates of growth or etching.", "tables": [{"of": "From the surface before the step over the saddle.", "rates": [{"celsius": 400, "log10_per_second": {"r²SCAN+rVV10": 8.2, "HSE06-D3(BJ)": 8.4, "rev-vdW-DF2": 8.6, "RPBE": 6.9}, "spread_in_decades": 0.4}, {"celsius": 600, "log10_per_second": {"r²SCAN+rVV10": 9.0, "HSE06-D3(BJ)": 9.2, "rev-vdW-DF2": 9.3, "RPBE": 8.0}, "spread_in_decades": 0.3}, {"celsius": 800, "log10_per_second": {"r²SCAN+rVV10": 9.5, "HSE06-D3(BJ)": 9.6, "rev-vdW-DF2": 9.7, "RPBE": 8.7}, "spread_in_decades": 0.2}, {"celsius": 1000, "log10_per_second": {"r²SCAN+rVV10": 9.8, "HSE06-D3(BJ)": 10.0, "rev-vdW-DF2": 10.1, "RPBE": 9.1}, "spread_in_decades": 0.3}]}, {"of": "Backwards from the path's end over the saddle.", "rates": [{"celsius": 400, "log10_per_second": {"r²SCAN+rVV10": 4.9, "HSE06-D3(BJ)": 5.8, "rev-vdW-DF2": 7.7, "RPBE": 6.3}, "spread_in_decades": 2.8}, {"celsius": 600, "log10_per_second": {"r²SCAN+rVV10": 6.6, "HSE06-D3(BJ)": 7.4, "rev-vdW-DF2": 8.8, "RPBE": 7.8}, "spread_in_decades": 2.2}, {"celsius": 800, "log10_per_second": {"r²SCAN+rVV10": 7.8, "HSE06-D3(BJ)": 8.4, "rev-vdW-DF2": 9.5, "RPBE": 8.7}, "spread_in_decades": 1.7}, {"celsius": 1000, "log10_per_second": {"r²SCAN+rVV10": 8.5, "HSE06-D3(BJ)": 9.0, "rev-vdW-DF2": 10.0, "RPBE": 9.3}, "spread_in_decades": 1.5}]}]}, "notes": ["The search met a form of the surface 0.05 eV below the one that it began from, and energies count from the lower. A state that doesn't share that form may be too high by about as much.", "HSE06-D3(BJ)'s values are less sure, since the program warned of the surface before the step, the saddle and the path's end (dispersion reference change)."], "states": {"about": "All of these are r²SCAN+rVV10's, unless a key names another method. An atom's number is its place in the cell, and a bonded neighbour is any atom within about 1.3 times the sum of the covalent radii, which at a saddle can be a mere contact. Energies count from the surface before the step, with any arriving gas far away. An imaginary wavenumber is from DFT's curvature along a direction that the optimiser's model gave, so its size is a lower limit. Stiff vibrations are the harmonic ones above 1300 cm⁻¹, of the atoms around the reacting bonds alone. Bader's charges are left out where their basins were doubtful, and on a slab with covalent bonds between like atoms, where their signs can mislead. Löwdin's are on another scale, and are too positive by the electrons that their orbitals miss, as their mean shows. Atoms' moments are Hirshfeld's. A slab's gap and edges are those of the whole thin slab at its k-points, surface states and underside included, so they aren't the material's own. Those points omit Γ, so they can overstate even the slab's gap, and serve only to compare states. The dipole is the whole cell's, and is positive where its positive end is on top.", "in_order": [{"state": "the surface before the step", "is": "a minimum", "energy_eV": 0.0, "lengths_Å": {"Cl147–Si10": 3.51, "Si146–Si15": 4.78, "Si146–Cl147": 2.08}, "stiff_vibrations_per_cm": [2216, 2231], "bonded_neighbours_Å": {"Si10": "Si26 2.31, Si22 2.31, Si9 2.34", "Si15": "Si31 2.31, Si27 2.32, Si16 2.32", "Si146": "H148 1.48, H149 1.48, Cl147 2.08, Si11 2.33", "Cl147": "Si146 2.08"}, "loewdin_charges_e": {"Si10": 0.26, "Si15": 0.24, "Si146": 0.65, "Cl147": -0.25, "mean of all atoms": 0.04}, "gap_eV": {"r²SCAN+rVV10": 0.81, "HSE06-D3(BJ)": 1.19}, "band_edges_from_the_vacuum_eV": {"r²SCAN+rVV10": {"highest_filled": -5.43, "lowest_empty": -4.63}, "HSE06-D3(BJ)": {"highest_filled": -5.61, "lowest_empty": -4.42}}, "dipole_e_Å": -0.32}, {"state": "the path's start", "is": "a minimum", "energy_eV": 0.02, "lengths_Å": {"Cl147–Si10": 3.42, "Si146–Si15": 4.3, "Si146–Cl147": 2.09}}, {"state": "the saddle", "is": "a saddle", "energy_eV": 0.48, "lengths_Å": {"Cl147–Si10": 2.3, "Si146–Si15": 3.02, "Si146–Cl147": 2.46}, "angles_deg": {"Si146–Cl147–Si10": 113, "Cl147–Si146–Si15": 154}, "imaginary_wavenumber_per_cm": 159, "stiff_vibrations_per_cm": [2201, 2242], "bonded_neighbours_Å": {"Si10": "Cl147 2.30, Si22 2.33, Si26 2.34, Si9 2.47", "Si15": "Si16 2.35, Si27 2.38, Si31 2.39", "Si146": "H149 1.48, H148 1.48, Si11 2.37, Cl147 2.46", "Cl147": "Si10 2.30, Si146 2.46"}, "loewdin_charges_e": {"Si10": 0.3, "Si15": -0.14, "Si146": 0.53, "Cl147": -0.16, "mean of all atoms": 0.04}, "gap_eV": {"r²SCAN+rVV10": 0.69, "HSE06-D3(BJ)": 1.06}, "dipole_e_Å": -0.21}, {"state": "the path's end", "is": "a minimum", "energy_eV": -0.57, "lengths_Å": {"Cl147–Si10": 2.08, "Si146–Si15": 2.4, "Si146–Cl147": 4.14}, "stiff_vibrations_per_cm": [2171, 2194], "bonded_neighbours_Å": {"Si10": "Cl147 2.08, Si22 2.34, Si26 2.35, Si9 2.39", "Si15": "Si27 2.35, Si16 2.38, Si31 2.38, Si146 2.40", "Si146": "H148 1.49, H149 1.49, Si15 2.40, Si11 2.40", "Cl147": "Si10 2.08"}, "loewdin_charges_e": {"Si10": 0.38, "Si15": 0.02, "Si146": 0.36, "Cl147": -0.23, "mean of all atoms": 0.04}, "moments_muB": {"cell": 0.0, "Si16": -0.59, "Si9": 0.57}, "gap_eV": {"r²SCAN+rVV10": 0.71, "HSE06-D3(BJ)": 1.04}, "dipole_e_Å": -0.3}]}, "structures": {"about": "Positions in Å of the reacting groups and the atoms that hold them, with the vacuum along +z. The slab is periodic in its plane, so two bonded atoms may be printed a cell apart. The minima and saddles are r²SCAN+rVV10's.", "the path's start": "Si9 0.60 7.57 15.41; Si10 2.82 7.57 14.64; Si11 8.16 7.57 15.05; Si15 8.12 11.34 15.37; Si16 10.32 11.40 14.64; Si22 3.68 5.56 13.88; Si26 3.69 9.58 13.88; Si27 7.67 9.54 13.87; Si31 7.66 13.14 13.89; Si146 7.30 7.54 17.22; Cl147 5.23 7.33 17.05; H148 7.78 6.39 18.02; H149 7.54 8.81 17.96", "the saddle": "Si9 0.74 7.58 15.50; Si10 3.14 7.57 14.93; Si11 8.03 7.67 14.97; Si15 8.13 11.17 15.29; Si16 10.37 11.39 14.63; Si22 3.67 5.58 13.84; Si26 3.70 9.56 13.85; Si27 7.71 9.54 13.61; Si31 7.61 13.09 13.96; Si146 6.58 8.84 16.44; Cl147 4.56 7.45 16.73; H148 6.71 9.03 17.90; H149 5.68 9.79 15.77", "the path's end": "Si9 0.78 7.58 15.05; Si10 3.17 7.56 15.04; Si11 8.21 7.75 15.09; Si15 8.31 11.13 15.10; Si16 10.69 11.33 15.03; Si22 3.68 5.59 13.88; Si26 3.72 9.53 13.90; Si27 7.75 9.46 13.56; Si31 7.63 13.13 13.98; Si146 7.50 9.47 16.62; Cl147 3.88 7.49 17.00; H148 7.90 9.46 18.05; H149 6.01 9.53 16.53"}, "notes_on_the_results": {"doubts": ["A further relaxation, which began with an unpaired electron on each lone dangling bond, lowered the path's end by 0.23 eV in r²SCAN+rVV10, and the values use that form. The way to it wasn't calculated, and any other state with two such bonds may be too high by about as much.", "The program warned of the lowest product in HSE06-D3(BJ) (dispersion reference change)."]}, "run_times": ["relaxations with the learned potential PET-MAD and D3(BJ) (149 atoms): 128 s on 8 vCPUs (Intel Xeon).", "r²SCAN+rVV10 relaxation in our DFT code, with the learned potential PET-MAD choosing the steps, 20 runs (149 to 151 atoms): 49 to 604 s each on 16 vCPUs (AMD EPYC, Intel Xeon).", "r²SCAN+rVV10 single point in our DFT code, with a search for lower electronic states, 24 runs (149 atoms): 107 to 684 s each on 16 vCPUs (AMD EPYC, Intel Xeon).", "search for the step's paths with the learned potential PET-MAD and D3(BJ) (149 atoms): 4,224 s on 16 vCPUs (AMD EPYC).", "r²SCAN+rVV10 search for saddles and their ends in our DFT code, with the learned potential PET-MAD choosing the steps, 2 runs (149 atoms): 890 to 1,457 s each on 16 vCPUs (AMD EPYC).", "rev-vdW-DF2 single point in our DFT code, with a search for lower electronic states, 2 runs (149 atoms): 161 to 165 s each on 16 vCPUs (Intel Xeon).", "RPBE single point in our DFT code, with a search for lower electronic states, 2 runs (149 atoms): 67 to 72 s each on 16 vCPUs (Intel Xeon).", "HSE06-D3(BJ) single point in our DFT code, with a search for lower electronic states (149 atoms): 27 s on one H100.", "rev-vdW-DF2 single points on 2 structures in our DFT code, with a search for lower electronic states, 2 runs (149 atoms): 200 to 498 s each on 16 vCPUs (AMD EPYC, Intel Xeon).", "RPBE single points on 2 structures in our DFT code, with a search for lower electronic states, 2 runs (149 atoms): 165 to 344 s each on 16 vCPUs (AMD EPYC, Intel Xeon).", "HSE06-D3(BJ) single points on 2 structures in our DFT code, with a search for lower electronic states (149 atoms): 1,150 s on 16 vCPUs (AMD EPYC).", "r²SCAN+rVV10 force constants by finite differences in our DFT code, 5 runs (149 atoms): 1,014 to 5,166 s each on 16 vCPUs (AMD EPYC, Intel Xeon).", "HSE06-D3(BJ) single points on 2 structures in our DFT code, with a search for lower electronic states (149 atoms): 46 s on one H100.", "search for the lowest product with the learned potential PET-MAD and D3(BJ) (149 atoms): 691 s on 16 vCPUs (AMD EPYC).", "HSE06-D3(BJ) single point in our DFT code, with a search for lower electronic states (149 atoms): 889 s on 16 vCPUs (AMD EPYC)."]}